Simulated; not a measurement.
{"formula": "Ca4RhAg2", "space_group": "R-3m", "property": "Bader charges", "method": {"name": "r²SCAN, with Bader's analysis of the density", "program": "our DFT code", "known_error": "In our tests on over 100 crystals, our DFT code's and VASP's mean charges of an element differed by 0.01 e in the median, and by about 0.3 e at most, in perchlorates, where our DFT code's match a calculation with all the electrons."}, "notes": ["A Bader charge is not an oxidation state: in a salt it's usually smaller, and in an alloy it also counts how the atoms share the space.", "Our own script averages the atoms' charges, and gives any maximum of the density on a bond between two like atoms of a non-metal or metalloid to those atoms.", "Electrons between the atoms, as in an electride, count as an atom's unless the density has a maximum there."], "values": {"mean_charges_e": {"Ca": 1.28, "Rh": -1.78, "Ag": -1.67}, "mean_basin_volumes_Å3": {"Ca": 16.3, "Rh": 33.5, "Ag": 43.4}}, "structure": {"cell": {"a": 5.063, "c": 25.037}, "sites": [["Ca", "6c", 0, 0, 0.1207], ["Ca", "6c", 0, 0, 0.371], ["Rh", "3a", 0, 0, 0], ["Ag", "6c", 0, 0, 0.2513]], "relaxed_in": "r²SCAN", "starting_structure": "a calculated one from the Alexandria database"}, "ground_state": {"method": "r²SCAN", "program": "our DFT code", "energy_above_hull_meV_per_atom": 73, "magnetic_order": "none"}, "run_times": {"this_property": ["Our DFT code, r²SCAN single point with Bader charges (7 atoms, 500 k-points): 19 s on 4 vCPUs (AMD EPYC)."]}}